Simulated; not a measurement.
{"formula": "Mn2Pd8Al", "space_group": "C2/m", "property": "altermagnetism and spin splitting", "method": {"name": "r²SCAN", "program": "dft", "known_error": "Its classing of a given order agreed with a second analysis for all 137 antiferromagnets in our tests, so it is as sure as the calculated order and structure."}, "notes": ["In the calculated order, spins are opposed in all of the Mn–Mn pairs at 2.89 Å and in none at 4.00 Å. The real crystal's pattern can be another.", "The remaining notes are on the crystal's structure and ground state.", "r²SCAN can give a metal moments that are too large, or that the real one lacks, and can choose the wrong order."], "structure": {"cell": {"a": 13.855, "b": 3.997, "c": 6.066, "beta": 105}, "sites": [["Mn", "4i", 0.2767, 0, 0.3537], ["Pd", "4i", 0.0948, 0, 0.4537], ["Pd", "4i", 0.1774, 0, 0.9161], ["Pd", "4i", 0.3571, 0, 0.8078], ["Pd", "4i", 0.4584, 0, 0.2656], ["Al", "2a", 0, 0, 0]], "relaxed_in": "r²SCAN", "starting_structure": "a calculated one from the Alexandria database"}, "values": {"is_altermagnet": false, "largest_spin_moment_within_a_sphere_μB": 4.13}, "ground_state": {"method": "r²SCAN", "program": "dft", "energy_above_hull_meV_per_atom": 27, "magnetic_order": "antiferromagnetic"}, "notes_on_the_results": {"notes": ["It isn't an altermagnet, since an inversion takes one spin's atoms to the other's, which makes the two spins' bands the same at every k-point. None of the orders that were searched is one."]}}